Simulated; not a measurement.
{"formula": "Sr3Sn2", "space_group": "P4/mbm", "property": "Mössbauer parameters", "of": {"nucleus": "119Sn"}, "method": {"name": "r²SCAN", "program": "dft", "known_error": "These runs use the DFT code's usual PAW data, as the ground state did."}, "notes": ["The parameters are for atoms at rest. Velocities are for the γ ray of 23.87 keV. The splitting has the sign of eQVzz, for the excited level's tabulated quadrupole moment Q of −132 mb (Stone, IAEA, INDC(NDS)-0833, 2021).", "The hyperfine field rests on the calculated magnetic order, leaves out its orbital and dipolar parts, and isn't given as a value. At Sb in Pd₂MnSb it was 15% too large (Phys. Rev. C 13, OSTI 7362589).", "The isomer shift is against CaSnO₃ or SnO₂, from the density at the nucleus by a straight line that is fitted to the measured shifts of 27 sites. How well it ranks similar crystals hasn't been tested.", "Spin–orbit coupling is left out, which can move the gradients at and beside Sn. In our tests it moved some heavy elements' by next to nothing, and Bi's in Bi₂Se₃ by over half.", "The gradients are those of the magnetic state, whose order, uneven filling of the orbitals or slight distortion can give a site a gradient or an asymmetry that the structure's symmetry forbids."], "caution": "The crystal's structure or ground state is in some doubt; see the notes after the results.", "structure": {"cell": {"a": 8.767, "c": 4.854}, "sites": [["Sr", "2a", 0, 0, 0], ["Sr", "4h", 0.1708, 0.6708, 0.5], ["Sn", "4g", 0.3813, 0.8813, 0]], "relaxed_in": "r²SCAN", "starting_structure": "a calculated one from the Alexandria database"}, "values": {"sites": {"Sn": {"isomer_shift_mm_per_s": 1.98, "quadrupole_splitting_mm_per_s": 1.33, "Vzz_1e21_V_per_m2": -14.7, "asymmetry": 0.76, "Vzz_axis": "at right angles to c", "contact_hyperfine_field_T": null}}}, "ground_state": {"method": "r²SCAN", "program": "dft", "energy_above_hull_meV_per_atom": 73, "magnetic_order": "ferromagnetic", "kind_of_order_is_decided_in_this_method": false}, "notes_on_the_results": {"notes": ["At Sn the calculation gives a contact hyperfine field of +6.5 T, counted as positive along the crystal's net spin moment.", "The remaining notes are on the crystal's structure and ground state.", "Another structure of this formula, one built by analogy with a form of Ba₃Sn₂, in space group P4_32_12, lies 46 meV per atom below the crystal.", "The magnetic order is undecided, since a rougher run with opposed spins, which are slight within the atomic spheres, ended near or below parallel spins and wasn't followed up. DFT often gives a metal weak moments that the real one lacks, so this one's may not be real."]}, "run_times": {"this_property": ["r²SCAN single point with electric field gradients (10 atoms, 1,078 k-points, spin-polarised): 36 s on 16 vCPUs (Intel Xeon).", "r²SCAN single point with electric field gradients on a coarser k-mesh as a check (10 atoms, 504 k-points, spin-polarised): 8.0 min on 4 vCPUs (Intel Xeon).", "Together these used 42 vCPU-minutes."]}}